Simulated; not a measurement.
{"film": "amorphous In–Ga–Zn oxide (In:Ga:Zn = 2:1:2)", "defect": "an oxygen vacancy", "method": "Plane-wave PAW DFT in VASP 6.6.1, with the potentials In_d, Ga_d_GW, Zn, O and H, at 450 eV, in a periodic amorphous cell of about 72 metal atoms, made self-consistent at the one k-point (¼, ¼, ¼). Each run begins with a rough one in PBEsol, which in a charged cell gives a BRMIX warning, as it starts from neutral atoms. Every run is a single point at a structure that r²SCAN relaxed in our DFT code, in a cell that a learned potential had quenched. A defect's structure is a minimum from a search about one site. It needn't be the lowest there, nor its charge the stable one. The cell has one defect for about 100 O, and a uniform background cancels any charge. Its O are matched to the perfect film's by the least movement, which also names any vacant site, and a distance from the defect is from the nearest of that site and its H. r²SCAN and LAK are meta-GGAs, and HSE06 is a screened hybrid. A shift is a core electron's binding energy, as XPS sees it, less its element's mean in the perfect cell. An initial-state shift has no hole, and is that of the depth of r²SCAN's 1s level, for the metals too. A shift with the hole comes from the cost in total energy of taking an electron from one atom's O 1s, In 3d, Ga 2p or Zn 2p shell and out of the cell, while the valence electrons relax, without spin, and the atoms and the other core electrons are held. That cost less the 1s level's depth is set against its mean over eight O, or two atoms of that metal, drawn at random from the perfect cell, and the difference is added to the initial-state shift. A defect's cell is aligned with the perfect one on the levels of the half of the atoms that lie furthest from the defect. The atoms described are any hydroxyl's O, the nearest metal to any H on metal and, where electrons are trapped, the nearby metal or pair of metals whose spheres gain most s electrons in r²SCAN. Beside an H, those must also match the metals that hold the electrons in our DFT code. If that leaves no O or no metal, the most changed one is added, which is that within 4 Å whose 1s level the defect moves most, up or down. In, Ga and Zn count as bonded to O within 2.65, 2.35 and 2.5 Å, and to H within 2.45, 2.2 and 2.25, and H to O within 1.3.", "film's_making": "The film is modelled by 7 cubic, periodic and stoichiometric cells of 161 atoms, with no surface and no hydrogen of their own. A learned potential cooled each from a melt, at 10 K/ps from 1,900 to 700 K, at no pressure. 1 more of this film's cells was dropped for beginning to crystallise. r²SCAN relaxed the cells to zero pressure, though a cube keeps a shear stress of about 1 GPa, and aged them: it put a vacancy (neutral, and +2) or a proton at each O, or a hydride beside each metal atom, relaxed, undid that and relaxed again, and kept any form that was over 0.04 eV lower with no O–O or metal–metal bond. A wider search can still find lower ones. A sputtered or ALD film isn't made so, and its structure may differ.", "known_errors": "An initial-state shift can have the wrong sign beside a defect: in our first 450 or so defects, r²SCAN's hole added 0.4 to 1.0 eV at a hydroxyl, and took 0.3 to 1.0 eV from a metal with trapped electrons, 0.2 ± 0.1 from a hydride's metal and 0.1 ± 0.2 from an O beside a vacancy. Beside a charged defect that was alone, with no free carriers, the shifts would be roughly 0.2 eV higher for each positive charge and lower for each negative one, which can be 100% of them, and that isn't added. The few drawn atoms leave the zero of the shifts with a hole unsure by about 0.04 eV, or 8% of a shift of 0.5 eV. In five defects' cells, a cutoff of 600 eV or four k-points moved r²SCAN's shifts by at most 0.01 eV, or 2% of their mean size. Between gases, such shifts were within about 5% of those of PySCF with all electrons, though each metal had only two or three gases. No larger cell was tried, and no second code has repeated a film.", "lab_check": "Against hydroxyls' measured O 1s shifts in eight crystalline hydroxides and oxyhydroxides, r²SCAN's were 14% (0.16 eV) off on average, mostly too small, which passes our bar of 25%. LAK's and HSE06's were 12% off. In amorphous InGaZnO₄, ZnGa₂O₄ and ZnAl₂O₄, seven separations of O 1s from a metal's line, less the same in that metal's own oxide, were 92% (0.23 eV) off in r²SCAN, which misses that bar, though the sources themselves scatter by 0.1 to 0.3 eV. The shifts of metal–metal bonds in GaSe and InSe had the right sign and were 33% too small, but are too few for a test. No shift at a vacancy or a hydride was checked.", "series": "XPS shifts: oxygen vacancies in amorphous In–Ga–Zn oxide (In:Ga:Zn = 2:1:2)", "cell": {"name": "cell 2, site 97", "atoms_with_no_defect": "In28 Ga14 Zn28 O91", "side_Å": 12.71, "film's_density_g/cm³": 6.03}, "charge": "0", "metals_about_the_vacant_site_in_the_perfect_film": "InGaZn", "atoms_within_4_Å_of_the_defect_or_described_below,_by_their_numbers_in_this_cell,_xyz_in_Å": "the vacant site: 0.00 0.00 0.00; Ga 32: 0.76 -1.28 0.64; Zn 51: -1.22 0.43 1.00; In 14: -0.29 1.58 -1.16; O 106: -0.18 1.63 2.21; O 80: -1.72 -2.30 -0.67; O 155: 2.30 -1.47 -1.12; O 97: 2.44 -0.71 1.51; O 124: -2.36 1.81 0.04; O 133: -1.73 0.61 -2.37; O 75: 1.77 1.48 -1.95; O 73: 0.10 -1.43 2.69; O 70: -2.67 -0.60 1.77; O 83: 0.67 -3.16 0.59; O 122: 0.50 3.31 -0.22; In 1: -1.99 -1.42 -2.48; Ga 29: 2.42 -0.20 -2.68; In 19: 1.32 2.98 1.67; O 152: 0.77 -1.01 -3.45; In 12: 0.96 0.32 3.54; Zn 53: -3.55 -1.59 0.19; Zn 66: -3.53 1.12 -1.37; Zn 58: -1.76 -1.63 3.16", "about_this_form": ["In r²SCAN this form's highest filled level lies 0.3 to 0.7 eV under the conduction edge. "], "atoms": [{"line": "O 1s of atom 133", "is": "the most changed O within 4 Å", "neighbours_(and_how_many_O_each_metal_has)": "Zn at 1.99 Å (4 O), In at 2.05 Å (4 O), In at 2.12 Å (5 O), Zn at 2.12 Å (4 O)", "from_the_defect_Å": 3.0, "in_the_perfect_film": "Zn at 1.98 Å (4 O), In at 2.05 Å (4 O), Zn at 2.10 Å (4 O), In at 2.12 Å (6 O)", "moved_from_there_Å": 0.07, "initial-state_shift_in_r²SCAN_eV": -0.13, "of_which_the_change_from_the_perfect_film_eV": 0.14, "shift_with_the_hole_eV": {"r²SCAN": -0.28, "LAK": -0.32, "HSE06": -0.28}}, {"line": "Ga 2p of atom 32", "is": "a metal with a share of the trapped electrons", "neighbours": "O at 1.88, 1.97, 2.16 and 2.35 Å; nearest metal Zn at 2.65 Å", "from_the_defect_Å": 1.62, "in_the_perfect_film": "O at 1.80, 1.85, 1.92, 2.15 and 2.20 Å; nearest metal Zn at 2.94 Å", "moved_from_there_Å": 0.24, "s_electrons_gained_in_r²SCAN": 0.1, "initial-state_shift_in_r²SCAN_eV": 0.35, "of_which_the_change_from_the_perfect_film_eV": 0.39, "shift_with_the_hole_eV": {"r²SCAN": -0.37, "LAK": -0.36, "HSE06": -0.4}}], "other_atoms_within_4_Å": {"columns": "the atom (and its neighbours), its distance from the defect in Å, its initial-state shift in r²SCAN, and the change in that from the perfect film, in eV", "rows": ["Zn 51 (3 O, was 4 O) 1.64 0.77 1.10", "In 14 (5 O, was 6 O) 1.98 0.07 0.56", "O 106 (In3Zn) 2.75 0.11 0.05", "O 80 (In2Zn) 2.95 -0.76 0.14", "O 155 (InGa3) 2.95 0.36 -0.04", "O 97 (InGa2) 2.96 0.12 -0.03", "O 124 (InZn3) 2.98 -0.32 0.10", "O 75 (In3Ga) 3.02 0.28 0.11", "O 73 (InGaZn2) 3.05 0.10 0.04", "O 70 (GaZn3) 3.26 0.04 -0.02", "O 83 (InGaZn) 3.28 -0.36 -0.03", "O 122 (In2Ga) 3.36 -0.41 0.05", "In 1 (4 O) 3.49 -0.01 0.05", "Ga 29 (5 O) 3.61 0.13 -0.08", "In 19 (5 O) 3.66 0.21 0.01", "O 152 (Ga2Zn) 3.67 0.12 -0.05", "In 12 (5 O) 3.68 0.40 -0.03", "Zn 53 (5 O) 3.90 -0.56 0.04", "Zn 66 (4 O) 3.95 0.22 0.12", "Zn 58 (4 O) 3.97 0.09 -0.02"]}, "initial-state_shifts_in_r²SCAN_of_the_cell's_90_O": {"mean_change_from_the_perfect_film_of_the_12_within_4_Å_eV": 0.04, "greatest_eV": {"here": 0.87, "at_the_same_sites_in_the_perfect_film": 0.9}, "number_over_+0.8_eV": {"here": 1, "at_the_same_sites_in_the_perfect_film": 1}}, "mean_seconds_for_one_hole_on_16_vCPUs,_with_the_last_two_starting_from_r²SCAN's_orbitals": {"the start in PBEsol": 250, "r²SCAN": 336, "LAK": 382, "HSE06": 2191}, "run_times": ["r²SCAN ground state, with core levels and field gradients, in VASP, 2 runs (160 to 161 atoms): 639 to 864 s each on 16 vCPUs (AMD EPYC, Intel Xeon).", "single points with a core hole in r²SCAN, then LAK, then HSE06, in VASP, 2 runs (160 atoms): 3,064 to 3,259 s each on 16 vCPUs (Intel Xeon).", "LAK ground state, with core levels and field gradients, in VASP (160 atoms): 436 s on 16 vCPUs (AMD EPYC).", "HSE06 ground state, with core levels and field gradients, in VASP (160 atoms): 3,812 s on 16 vCPUs (Intel Xeon)."]}